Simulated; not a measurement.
{"formula": "Li2ScAsSe4", "space_group": "P2/m", "property": "spin–orbit splittings at the band edges", "method": {"name": "r²SCAN with spin–orbit coupling", "program": "dft", "known_error": "In our tests on 11 semiconductors with no atom heavier than tellurium, r²SCAN's split-off energies were typically 5% under the measured ones (in Carrier and Wei, arXiv:cond-mat/0403409), while its gaps are usually too narrow, and its spin splittings have had only one test against measurement (Sakano et al., arXiv:1205.3005)."}, "notes": ["The bands, and so the gap, were made self-consistent with spin–orbit coupling, with no atom moved.", "The crystal has an inversion, which with time reversal keeps every level twofold, so no band's spins are split.", "Coordinates of k are in the reciprocal axes of the conventional cell.", "The remaining notes are on the crystal's structure and ground state.", "The gap in r²SCAN is typically 20 to 30% too narrow, by our tests."], "values": {"r²SCAN_gap_without_the_coupling_eV": 1.38, "r²SCAN_gap_with_the_coupling_eV": 1.36, "valence_top_at": "zone-boundary point k = (0, 0.5, 0)", "conduction_bottom_at": "zone-boundary point k = (0.5, 0, 0)", "valence_spin_splitting_meV": 0, "valence_spin_splitting_coefficient_α_eV_Å": 0, "conduction_spin_splitting_meV": 0, "conduction_spin_splitting_coefficient_α_eV_Å": 0}, "structure": {"cell": {"a": 6.713, "b": 3.853, "c": 6.766, "beta": 109.2}, "sites": [["Li", "1a", 0, 0, 0], ["Li", "1e", 0.5, 0.5, 0], ["Sc", "1f", 0, 0.5, 0.5], ["As", "1g", 0.5, 0, 0.5], ["Se", "2m", 0.2489, 0, 0.7392], ["Se", "2n", 0.2539, 0.5, 0.2601]], "relaxed_in": "r²SCAN", "starting_structure": "a calculated one from the Alexandria database"}, "ground_state": {"method": "r²SCAN", "program": "dft", "energy_above_hull_meV_per_atom": 40, "magnetic_order": "none"}, "notes_on_the_results": {"notes": ["Without the coupling, neither edge is a threefold level that lies clear of the other bands, so no split-off energy is given."]}, "run_times": {"this_property": ["r²SCAN+SOC single point with band energies (8 atoms, 54 k-points, with a search for the band edges over many further k-points): 6 s on 16 vCPUs (Intel Xeon)."]}}